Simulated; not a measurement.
{"formula": "Y2SnN", "space_group": "R-3m", "property": "orbital make-up of the electronic states", "method": {"name": "r²SCAN, with Löwdin's projections of the states", "program": "our DFT code", "known_error": "In our tests on 61 crystals, our DFT code and VASP agreed within 0.05 eV on a centre and 1 point on a share nine times in ten, but another choice of orbitals often changes a share by 10 to 60% of itself, and typically moves a centre by 0.1 eV, or by 0.3 for an early metal's d and 0.7 for a metal's p."}, "notes": ["Our DFT code projects the states on free atoms' orbitals, made orthogonal by Löwdin's method, and our own script averages over energy, so counts and shares are approximate.", "A shell's centre is the mean energy of the middle 80% of its filled states, over all its element's atoms, and its marks are the means around their 10% and 90% points. Its count includes its share of the bonds, so a formally empty shell has one too.", "What a shell has below the lowest energy that is counted, as in the 2s bands of N, O and F, is left out, so its count can be short.", "Energies are from the Fermi level, and states are counted down to −12 eV, or −17 for Sn 5s. A shell may have gaps between its marks, so its centre is a mean and needn't be a level. Weight in a distant band can pull a mark far out, and the centre too.", "Densities of states are of both spins, and are converged to about 5%, except beside narrow peaks and in dips. Those at the Fermi level are averaged over about 0.1 eV, so beside a steep edge they take in its tail.", "The rest of the states lies in shells that aren't named, such as most elements' outer s, or in no orbital, as between the atoms. Most metals' empty p shells aren't projected on, so their neighbours' counts and shares take in part of that weight.", "The d shell of Y is wide enough to take in part of the neighbours' states, so its weight in the filled states and at the Fermi level can be too high.", "These states are calculated without spin–orbit coupling, which would split Sn 5p."], "values": {"filled_shells": {"Y 4d": {"electrons_per_atom": 1.8, "centre_eV": -2.64, "lower_mark_eV": -5.4, "upper_mark_eV": -0.4}, "Sn 5s": {"electrons_per_atom": 1.5, "centre_eV": -7.33, "lower_mark_eV": -9.1, "upper_mark_eV": -4.2}, "Sn 5p": {"electrons_per_atom": 2.8, "centre_eV": -2.32, "lower_mark_eV": -5.4, "upper_mark_eV": -1.0}, "N 2p": {"electrons_per_atom": 4.1, "centre_eV": -3.82, "lower_mark_eV": -4.6, "upper_mark_eV": -3.1}}, "states_at_the_fermi_level_per_eV_per_atom": 0.27, "mean_states_per_eV_per_atom_in_ranges_from_the_fermi_level": {"−1.5 to 0 eV": 0.29, "−0.3 to 0 eV": 0.3, "0 to 0.3 eV": 0.25, "0 to 1.5 eV": 0.39}, "shares_at_the_fermi_level_percent": {"Y 4d": 77, "Sn 5p": 16, "N 2p": 3, "Sn 5s": 1, "the rest": 3}, "states_at_the_fermi_level_per_eV_per_atom_of_its_element": {"Y 4d": 0.41, "Sn 5s": 0.014, "Sn 5p": 0.17, "N 2p": 0.028}}, "structure": {"cell": {"a": 3.548, "c": 22.874}, "sites": [["Y", "6c", 0, 0, 0.2241], ["Sn", "3a", 0, 0, 0], ["N", "3b", 0, 0, 0.5]], "relaxed_in": "r²SCAN", "starting_structure": "a calculated one from the Alexandria database"}, "ground_state": {"method": "r²SCAN", "program": "our DFT code", "energy_above_hull_meV_per_atom": 111, "magnetic_order": "none"}, "notes_on_the_results": {"notes": ["Within 1.5 eV of the Fermi level the density of states, per eV and atom and averaged over about 0.1 eV, is highest (0.68) at the upper end of that range. Within 1.5 eV of the Fermi level it is lowest (0.17) at −1.15 eV."]}, "run_times": {"this_property": ["Our DFT code, r²SCAN single point with density of states (4 atoms, 12×12×12 k-mesh, 22×22×22 k-mesh for the density of states): 10 s on 16 vCPUs (AMD EPYC)."]}}